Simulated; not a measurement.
{"material": "amorphous SiO₂/largely crystalline HfO₂ with an oxide layer of 75% Sc and 25% Ba", "family": "dipole layers between amorphous silica and largely crystalline hafnia", "design": {"dopant": "Ba", "codopant": "Sc", "share": 75}, "added_cations_1e14_per_cm2": {"Ba": 1.81, "Sc": 5.44}, "method": "Learned potentials made this structure. NEP89 quenched the two films, and PET-MAD relaxed them, and then, with every mass set to 25 u, melted the middle of the stack at 5000 K, held it at 3200 K for 4.5 ps, cooled it to 1400 K in 9 ps and then to 100 K, and relaxed it. r²SCAN at 500 eV (PAW, Γ point, dipole correction) then relaxed it for up to 12 steps, towards 0.12 eV/Å. Atoms tagged 0 stayed where the potentials put them, and those tagged 2 moved as one body. The undoped stacks' and crystalline oxides' values were calculated beforehand in the DFT code, with the same PAW files. A threshold shift is the vacuum step of a blank, which is the same stack with a layer of HfO₂, less this stack's.", "check_against_measurements": "This method missed its check: for six elements, differences between mean shifts were 0.32 V off, where 0.25 was allowed and predicting no change gives 0.44. That supports a large change's direction, and not its size. The other quantities are unchecked. No measured shift was compared for Ba. Measured with Sc alone, in other stacks: −0.05 V for a whole film of its oxide, with fixed charge taken out (Adachi et al., ECS Transactions 11(4), 157, 2007).", "limits": "There is no silicon channel, gate metal or fixed charge, and the layer was put at the interface by hand. The potentials have no explicit long-range electrostatics. PET-MAD's energies favour large dipoles more than r²SCAN's do, so it probably exaggerates differences between layers. The slab's free faces can set its gap. The melt's height is fixed by an assumed volume for each oxide, which the added thickness mostly repeats.", "note": "This is one small glass. Its step scatters from glass to glass by 0.6 to 1.2 V, depending on the layer, so only the mean of many is a prediction. A state's shares are as the DFT code divides it among the atoms, and another division would give other shares.", "zero_of_the_shifts": "The blank only adds HfO₂ to HfO₂, which should shift nothing, yet its vacuum step lies 0.26 ± 0.05 V from that of the stack with no layer, for an unknown cause. So the zero of these shifts is unsure by about that much, and those from the blank were mostly more negative than the measured ones.", "threshold_shift_of_all_cells_V": {"mean": -0.555, "standard_error": 0.081, "cells": 128, "mean_from_the_stack_with_no_layer": -0.291}, "r2SCAN": {"vacuum_step_hafnia_less_silica_eV": -1.883, "slab_gap_eV": 4.252, "highest_filled_state_shares": {"O": 0.94, "Si": 0.04, "Hf": 0.0, "Ba": 0.0, "Sc": 0.01}, "lowest_empty_state_shares": {"O": 0.42, "Si": 0.0, "Hf": 0.53, "Ba": 0.0, "Sc": 0.04}, "threshold_shift_V": -0.061, "largest_force_left_eV_per_angstrom": 0.112, "dopants": {"Ba": {"effective_coordination_number": 7.83, "oxygen_bond_angstrom": 2.826, "share_of_its_oxygens_on_Si": 0.44, "share_of_its_oxygens_on_Hf": 0.56}, "Sc": {"effective_coordination_number": 4.9, "oxygen_bond_angstrom": 2.055, "share_of_its_oxygens_on_Si": 0.28, "share_of_its_oxygens_on_Hf": 0.72}}, "Si_O_Si_bridges": 44, "oxygens_on_one_Si": 8, "O_O_bonds": 0}, "structure_from_the_learned_potentials": {"cell_angstrom": [10.5, 10.5, 29.0], "elements": "O O O O O Si Si O Si Si Si Si O O O O O O Si O O O Si O Si Si O Si Si O O O O O O Si O O O O Si O O O O Si Si Si O O O Si Si Si O O O O O O O Si O O O Si O O Si Si O O Hf Hf O Hf Hf O Hf O O O O O Hf O O O O Hf O O Hf Hf Hf Hf Hf O Hf O O Hf Hf O O O O O O O O Hf O O Hf O Hf O O O O O Hf O O Hf O O O O O Hf O O O O Hf O Hf O O O Hf O O O O Ba O Sc O Sc O Sc O Sc Ba O O O O Sc Sc", "tags": "1110001010101101001111000100110001011100111010110101001111011100011100002121211222111211111221211111222121112222222222212111111221222111211212221111111111111111111", "positions_angstrom": [[7.366, 0.76, 9.93], [1.299, 7.804, 9.635], [9.62, 8.745, 12.798], [3.056, 2.138, 5.344], [9.836, 2.84, 7.637], [6.588, 8.017, 8.594], [10.375, 7.329, 12.396], [6.633, 6.939, 7.389], [2.8, 8.297, 9.453], [5.746, 5.693, 6.901], [8.834, 4.752, 12.492], [9.728, 3.36, 6.082], [9.341, 9.705, 10.472], [1.652, 1.838, 14.979], [7.892, 8.933, 8.439], [3.911, 3.659, 12.17], [4.562, 0.267, 6.511], [6.863, 2.815, 7.577], [6.672, 6.453, 11.422], [7.958, 4.407, 13.774], [9.654, 3.499, 11.813], [6.505, 7.328, 10.042], [1.737, 2.535, 6.178], [1.404, 1.349, 7.254], [3.181, 6.99, 6.757], [0.919, 6.273, 9.994], [0.522, 5.616, 8.586], [4.098, 9.515, 7.378], [9.332, 10.177, 12.01], [1.446, 7.569, 12.674], [2.936, 9.624, 8.53], [5.341, 8.984, 8.267], [10.031, 4.957, 6.208], [10.373, 0.909, 12.182], [1.696, 6.51, 6.356], [0.185, 2.287, 11.364], [3.183, 8.675, 11.017], [1.97, 4.808, 13.527], [3.284, 7.019, 8.392], [5.412, 4.876, 8.263], [5.335, 3.643, 11.352], [0.285, 1.874, 9.789], [6.666, 7.373, 12.716], [1.871, 3.975, 6.946], [5.576, 5.231, 11.334], [6.883, 3.196, 5.982], [2.348, 4.246, 12.074], [2.486, 0.436, 14.672], [3.531, 8.483, 6.255], [1.964, 10.009, 13.382], [0.426, 2.668, 5.222], [2.66, 8.668, 12.613], [5.512, 3.273, 8.377], [0.095, 1.511, 8.209], [10.163, 6.678, 10.933], [9.825, 5.991, 13.239], [1.958, 5.303, 10.842], [1.63, 2.828, 11.766], [6.562, 4.777, 5.852], [8.011, 5.496, 11.339], [5.448, 0.162, 11.801], [8.46, 10.228, 9.218], [9.449, 0.382, 8.111], [4.343, 6.039, 6.177], [8.344, 2.953, 5.374], [6.746, 1.004, 11.466], [5.195, 2.941, 9.897], [3.932, 8.36, 13.512], [0.892, 5.282, 7.048], [4.426, 1.811, 6.135], [4.299, 2.592, 7.558], [5.72, 2.302, 5.287], [7.497, 1.639, 23.348], [0.497, 2.434, 19.741], [2.244, 0.496, 23.768], [0.515, 7.842, 19.629], [3.996, 1.646, 23.348], [5.563, 6.783, 19.295], [2.388, 0.065, 18.284], [2.241, 5.75, 23.776], [0.494, 2.899, 21.769], [9.244, 8.189, 23.717], [7.398, 1.116, 17.832], [0.575, 9.183, 18.109], [4.061, 2.686, 19.591], [5.749, 0.496, 23.771], [4.041, 4.28, 18.134], [0.48, 6.364, 18.118], [5.847, 4.013, 20.006], [7.512, 2.556, 19.627], [9.241, 1.424, 19.725], [0.492, 5.425, 21.961], [3.992, 6.9, 23.345], [2.099, 5.059, 18.304], [9.245, 9.557, 22.239], [5.997, 5.139, 18.128], [7.491, 7.826, 19.606], [1.877, 4.464, 16.308], [9.296, 5.24, 18.445], [9.197, 3.995, 20.12], [9.242, 5.748, 23.778], [0.493, 1.642, 23.348], [5.745, 9.56, 22.242], [0.411, 3.778, 18.251], [5.744, 5.752, 23.775], [3.993, 1.36, 18.007], [5.75, 9.232, 20.172], [2.231, 9.277, 20.076], [7.496, 0.174, 21.95], [5.743, 2.938, 23.722], [9.245, 2.934, 23.731], [2.243, 9.563, 22.239], [2.241, 8.191, 23.711], [0.493, 8.151, 21.758], [7.495, 6.896, 23.348], [0.493, 0.178, 21.953], [9.244, 4.306, 22.256], [7.503, 2.897, 21.769], [5.74, 8.192, 23.717], [6.106, 5.109, 16.151], [3.995, 8.152, 21.759], [5.768, 1.501, 19.882], [0.423, 2.77, 16.325], [4.022, 9.268, 18.141], [2.274, 1.451, 19.85], [7.626, 0.789, 15.819], [7.686, 6.419, 18.007], [7.499, 8.146, 21.761], [3.993, 5.424, 21.962], [2.503, 6.744, 19.42], [3.997, 0.178, 21.955], [5.744, 4.312, 22.253], [2.246, 2.937, 23.723], [9.161, 2.179, 15.643], [2.226, 3.989, 20.058], [0.195, 7.384, 15.348], [0.492, 6.898, 23.345], [6.496, 2.328, 15.38], [4.02, 8.039, 19.698], [9.243, 0.491, 23.769], [9.286, 9.186, 20.071], [7.496, 5.424, 21.961], [2.241, 4.31, 22.252], [3.996, 2.899, 21.766], [6.478, 2.593, 11.928], [9.22, 10.013, 16.289], [0.685, 1.344, 17.794], [7.635, 7.355, 15.039], [4.043, 0.733, 14.456], [5.259, 9.811, 13.566], [7.64, 3.834, 18.016], [0.696, 5.587, 14.964], [7.922, 0.356, 12.47], [5.719, 10.498, 18.525], [9.276, 6.708, 19.911], [9.131, 10.331, 18.376], [4.141, 3.382, 15.044], [9.696, 4.677, 16.151], [2.183, 10.111, 16.087], [6.625, 9.771, 15.024], [7.4, 9.167, 18.201], [0.425, 9.1, 16.081], [7.746, 3.842, 15.63]]}, "structure_after_r2SCAN": {"cell_angstrom": [10.5, 10.5, 29.0], "elements": "O O O O O Si Si O Si Si Si Si O O O O O O Si O O O Si O Si Si O Si Si O O O O O O Si O O O O Si O O O O Si Si Si O O O Si Si Si O O O O O O O Si O O O Si O O Si Si O O Hf Hf O Hf Hf O Hf O O O O O Hf O O O O Hf O O Hf Hf Hf Hf Hf O Hf O O Hf Hf O O O O O O O O Hf O O Hf O Hf O O O O O Hf O O Hf O O O O O Hf O O O O Hf O Hf O O O Hf O O O O Ba O Sc O Sc O Sc O Sc Ba O O O O Sc Sc", "tags": "1110001010101101001111000100110001011100111010110101001111011100011100002121211222111211111221211111222121112222222222212111111221222111211212221111111111111111111", "positions_angstrom": [[7.587, 0.744, 10.036], [1.348, 7.772, 9.702], [9.902, 8.57, 12.796], [3.056, 2.138, 5.344], [9.836, 2.84, 7.637], [6.588, 8.017, 8.594], [10.56, 7.089, 12.417], [6.633, 6.939, 7.389], [2.835, 8.264, 9.417], [5.746, 5.693, 6.901], [8.99, 4.588, 12.391], [9.728, 3.36, 6.082], [9.431, 9.539, 10.46], [2.238, 1.259, 14.745], [7.892, 8.933, 8.439], [4.032, 3.511, 12.077], [4.562, 0.267, 6.511], [6.863, 2.815, 7.577], [6.841, 6.299, 11.334], [8.086, 4.153, 13.618], [9.816, 3.332, 11.75], [6.563, 7.214, 10.002], [1.737, 2.535, 6.178], [1.404, 1.349, 7.254], [3.181, 6.99, 6.757], [1.023, 6.199, 9.98], [0.522, 5.616, 8.586], [4.098, 9.515, 7.378], [9.538, 9.984, 12.001], [1.65, 7.231, 12.579], [2.936, 9.624, 8.53], [5.341, 8.984, 8.267], [10.031, 4.957, 6.208], [10.575, 0.724, 12.142], [1.696, 6.51, 6.356], [0.334, 2.12, 11.333], [3.415, 8.441, 10.928], [2.067, 4.59, 13.366], [3.284, 7.019, 8.392], [5.412, 4.876, 8.263], [5.482, 3.473, 11.349], [0.346, 1.764, 9.768], [6.894, 7.261, 12.618], [1.871, 3.975, 6.946], [5.766, 5.058, 11.387], [6.883, 3.196, 5.982], [2.482, 4.078, 11.925], [3.074, -0.118, 14.447], [3.531, 8.483, 6.255], [2.247, 9.564, 13.265], [0.426, 2.668, 5.222], [2.919, 8.249, 12.489], [5.512, 3.273, 8.377], [0.095, 1.511, 8.209], [10.273, 6.521, 10.941], [9.95, 5.757, 13.204], [2.094, 5.158, 10.714], [1.801, 2.641, 11.64], [6.562, 4.777, 5.852], [8.17, 5.34, 11.23], [5.783, -0.326, 11.677], [8.551, 10.166, 9.24], [9.449, 0.382, 8.111], [4.343, 6.039, 6.177], [8.344, 2.953, 5.374], [6.908, 0.767, 11.542], [5.365, 2.84, 9.882], [4.166, 7.807, 13.35], [0.892, 5.282, 7.048], [4.426, 1.811, 6.135], [4.299, 2.592, 7.558], [5.72, 2.302, 5.287], [8.054, 0.664, 22.939], [1.022, 1.541, 19.322], [2.801, -0.48, 23.359], [1.055, 7.025, 19.159], [4.553, 0.67, 22.939], [6.101, 5.894, 18.982], [2.932, -0.815, 17.882], [2.798, 4.774, 23.367], [1.05, 1.923, 21.36], [9.801, 7.213, 23.308], [7.939, 0.302, 17.435], [1.095, 8.41, 17.636], [4.599, 1.752, 19.192], [6.305, -0.48, 23.362], [4.56, 3.362, 17.769], [1.019, 5.532, 17.708], [6.372, 3.07, 19.644], [8.046, 1.642, 19.212], [9.775, 0.517, 19.326], [1.048, 4.449, 21.552], [4.548, 5.924, 22.937], [2.652, 4.196, 17.969], [9.801, 8.581, 21.83], [6.491, 4.268, 17.848], [8.055, 6.97, 19.213], [2.341, 3.767, 15.988], [9.826, 4.393, 18.114], [9.738, 3.066, 19.732], [9.798, 4.772, 23.37], [1.05, 0.666, 22.94], [6.302, 8.585, 21.834], [0.933, 2.962, 17.9], [6.3, 4.776, 23.366], [4.553, 0.466, 17.616], [6.323, 8.338, 19.742], [2.764, 8.361, 19.665], [8.053, -0.802, 21.542], [6.3, 1.962, 23.314], [9.802, 1.958, 23.322], [2.8, 8.587, 21.83], [2.797, 7.215, 23.302], [1.05, 7.175, 21.35], [8.051, 5.921, 22.939], [1.05, -0.798, 21.544], [9.8, 3.331, 21.847], [8.06, 1.921, 21.361], [6.297, 7.216, 23.308], [6.505, 4.414, 15.908], [4.551, 7.176, 21.35], [6.316, 0.57, 19.462], [0.893, 2.071, 15.975], [4.564, 8.378, 17.728], [2.797, 0.543, 19.437], [8.089, 0.159, 15.382], [8.204, 5.559, 17.688], [8.055, 7.17, 21.352], [4.55, 4.448, 21.554], [3.072, 5.873, 18.998], [4.554, -0.798, 21.546], [6.301, 3.336, 21.844], [2.802, 1.961, 23.314], [9.65, 1.565, 15.191], [2.762, 3.063, 19.679], [0.463, 6.902, 15.204], [1.049, 5.923, 22.936], [6.94, 1.712, 15.134], [4.575, 7.166, 19.294], [9.799, -0.485, 23.36], [9.826, 8.297, 19.635], [8.052, 4.448, 21.553], [2.798, 3.334, 21.843], [4.552, 1.924, 21.357], [6.462, 2.31, 12.016], [9.678, 9.391, 15.855], [1.179, 0.554, 17.355], [8.046, 6.813, 15.166], [4.588, 0.14, 14.117], [5.766, 8.988, 13.279], [8.149, 3.001, 17.653], [1.038, 5.098, 14.967], [8.138, 0.152, 12.586], [6.259, 9.613, 18.043], [9.848, 5.838, 19.546], [9.65, 9.5, 17.931], [4.635, 2.791, 14.735], [10.101, 4.004, 15.912], [2.812, 9.458, 15.789], [6.926, 9.129, 14.938], [7.963, 8.265, 17.739], [0.93, 8.661, 15.525], [8.178, 3.215, 15.343]]}, "run_times": ["melt and quench of 2 cells with the learned potential PET-MAD, 64 runs (163 atoms): 2,089 to 5,390 s each on 4 vCPUs (AMD EPYC, Intel Xeon).", "r²SCAN relaxation, 128 runs (163 atoms): 116 to 1,160 s each on 16 vCPUs (AMD EPYC, Intel Xeon).", "HSE06 single point, 4 runs (163 atoms): 442 to 1,558 s each on 16 vCPUs (AMD EPYC, Intel Xeon)."]}